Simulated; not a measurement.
{"film": "amorphous In–Ga–Zn oxide (In:Ga:Zn = 5:1:6)", "defect": "one H in an oxygen vacancy", "method": "Plane-wave PAW DFT in VASP 6.6.1, with the potentials In_d, Ga_d_GW, Zn, O and H, at 450 eV, in a periodic amorphous cell of about 72 metal atoms, made self-consistent at the one k-point (¼, ¼, ¼). Each run begins with a rough one in PBEsol, which in a charged cell gives a BRMIX warning, as it starts from neutral atoms. Every run is a single point at a structure that r²SCAN relaxed in our DFT code, in a cell that a learned potential had quenched. A defect's structure is a minimum from a search about one site. It needn't be the lowest there, nor its charge the stable one. The cell has one defect for about 100 O, and a uniform background cancels any charge. Its O are matched to the perfect film's by the least movement, which also names any vacant site, and a distance from the defect is from the nearest of that site and its H. r²SCAN and LAK are meta-GGAs, and HSE06 is a screened hybrid. A shift is a core electron's binding energy, as XPS sees it, less its element's mean in the perfect cell. An initial-state shift has no hole, and is that of the depth of r²SCAN's 1s level, for the metals too. A shift with the hole comes from the cost in total energy of taking an electron from one atom's O 1s, In 3d, Ga 2p or Zn 2p shell and out of the cell, while the valence electrons relax, without spin, and the atoms and the other core electrons are held. That cost less the 1s level's depth is set against its mean over eight O, or two atoms of that metal, drawn at random from the perfect cell, and the difference is added to the initial-state shift. A defect's cell is aligned with the perfect one on the levels of the half of the atoms that lie furthest from the defect. The atoms described are any hydroxyl's O, the nearest metal to any H on metal and, where electrons are trapped, the nearby metal or pair of metals whose spheres gain most s electrons in r²SCAN. Beside an H, those must also match the metals that hold the electrons in our DFT code. If that leaves no O or no metal, the most changed one is added, which is that within 4 Å whose 1s level the defect moves most, up or down. In, Ga and Zn count as bonded to O within 2.65, 2.35 and 2.5 Å, and to H within 2.45, 2.2 and 2.25, and H to O within 1.3.", "film's_making": "The film is modelled by 7 cubic, periodic and stoichiometric cells of 162 atoms, with no surface and no hydrogen of their own. A learned potential cooled each from a melt, at 10 K/ps from 1,900 to 700 K, at no pressure. 1 more of this film's cells was dropped for beginning to crystallise. r²SCAN relaxed the cells to zero pressure, though a cube keeps a shear stress of about 1 GPa, and aged them: it put a vacancy (neutral, and +2) or a proton at each O, or a hydride beside each metal atom, relaxed, undid that and relaxed again, and kept any form that was over 0.04 eV lower with no O–O or metal–metal bond. A wider search can still find lower ones. A sputtered or ALD film isn't made so, and its structure may differ.", "known_errors": "An initial-state shift can have the wrong sign beside a defect: in our first 450 or so defects, r²SCAN's hole added 0.4 to 1.0 eV at a hydroxyl, and took 0.3 to 1.0 eV from a metal with trapped electrons, 0.2 ± 0.1 from a hydride's metal and 0.1 ± 0.2 from an O beside a vacancy. Beside a charged defect that was alone, with no free carriers, the shifts would be roughly 0.2 eV higher for each positive charge and lower for each negative one, which can be 100% of them, and that isn't added. The few drawn atoms leave the zero of the shifts with a hole unsure by about 0.04 eV, or 8% of a shift of 0.5 eV. In five defects' cells, a cutoff of 600 eV or four k-points moved r²SCAN's shifts by at most 0.01 eV, or 2% of their mean size. Between gases, such shifts were within about 5% of those of PySCF with all electrons, though each metal had only two or three gases. No larger cell was tried, and no second code has repeated a film.", "lab_check": "Against hydroxyls' measured O 1s shifts in eight crystalline hydroxides and oxyhydroxides, r²SCAN's were 14% (0.16 eV) off on average, mostly too small, which passes our bar of 25%. LAK's and HSE06's were 12% off. In amorphous InGaZnO₄, ZnGa₂O₄ and ZnAl₂O₄, seven separations of O 1s from a metal's line, less the same in that metal's own oxide, were 92% (0.23 eV) off in r²SCAN, which misses that bar, though the sources themselves scatter by 0.1 to 0.3 eV. The shifts of metal–metal bonds in GaSe and InSe had the right sign and were 33% too small, but are too few for a test. No shift at a vacancy or a hydride was checked.", "series": "XPS shifts: single H atoms in oxygen vacancies in amorphous In–Ga–Zn oxide (In:Ga:Zn = 5:1:6)", "cell": {"name": "cell 3, site 97, from a later search", "atoms_with_no_defect": "In30 Ga6 Zn36 O90", "side_Å": 12.78, "film's_density_g/cm³": 6.14}, "charge": "−1", "hydrogen_is": "H on metal", "metals_about_the_vacant_site_in_the_perfect_film": "In4", "atoms_within_4_Å_of_the_defect_or_described_below,_by_their_numbers_in_this_cell,_xyz_in_Å": "the vacant site: 0.34 -0.86 -0.95; H 161: 0.00 0.00 0.00; In 15: 1.66 -0.66 -0.20; In 25: -1.79 -0.95 0.35; In 11: 0.27 -2.87 -1.65; In 17: -0.31 0.13 -2.83; O 152: -1.74 1.08 0.94; O 123: -1.89 -1.01 -1.77; Zn 70: -0.05 1.12 2.16; O 107: -0.79 -2.78 0.43; O 80: 0.64 1.74 -2.02; O 91: 2.24 0.74 1.44; O 103: 0.27 -0.81 2.64; O 97: 0.54 -1.64 -3.74; Zn 49: -1.70 2.46 -0.35; O 151: 3.16 0.44 -1.18; O 88: 2.51 -1.99 1.23; O 142: 3.75 -2.30 -1.47; In 1: 0.90 -2.90 2.19; Zn 55: 2.50 2.24 -1.79; O 159: 0.41 2.98 2.36; O 113: -2.94 -1.03 2.25; O 149: -0.28 3.85 -0.41; Zn 57: 1.24 3.66 0.77; In 27: 2.43 -0.59 3.06; O 94: -2.41 2.31 -2.18", "about_this_form": ["In r²SCAN this form's highest filled level lies over the conduction edge or within 0.3 eV of it, so in a larger cell the band may take its electrons.", "Its H is bonded as at charge +1, and metals nearby trap the two further electrons. Except in Ga-rich films with no In, such forms nearly always lie over their site's form at +1 in HSE06, even with the Fermi level at the conduction edge."], "atoms": [{"line": "O 1s of atom 94", "is": "the most changed O within 4 Å", "neighbours_(and_how_many_O_each_metal_has)": "Zn at 1.97 Å (4 O), Zn at 1.97 Å (4 O), Zn at 2.03 Å (5 O), In at 2.26 Å (6 O)", "from_the_defect_Å": 3.99, "in_the_perfect_film": "Zn at 1.96 Å (4 O), Zn at 1.98 Å (4 O), Zn at 2.00 Å (4 O), In at 2.34 Å (6 O)", "moved_from_there_Å": 0.64, "initial-state_shift_in_r²SCAN_eV": -0.14, "of_which_the_change_from_the_perfect_film_eV": -0.41, "shift_with_the_hole_eV": {"r²SCAN": -0.19, "LAK": -0.21, "HSE06": -0.21}}, {"line": "In 3d of atom 15", "is": "a metal with a share of the trapped electrons", "neighbours": "O at 2.11, 2.12 and 2.23 Å; H at 1.80 Å; nearest metal In at 2.99 Å", "from_the_defect_Å": 1.53, "in_the_perfect_film": "O at 1.99, 2.06, 2.07 and 2.09 Å; nearest metal In at 3.11 Å", "moved_from_there_Å": 0.48, "s_electrons_gained_in_r²SCAN": 0.05, "initial-state_shift_in_r²SCAN_eV": 0.21, "of_which_the_change_from_the_perfect_film_eV": 0.19, "shift_with_the_hole_eV": {"r²SCAN": -0.56, "LAK": -0.64, "HSE06": -0.62}}, {"line": "In 3d of atom 11", "is": "a metal with a share of the trapped electrons", "neighbours": "O at 2.12, 2.24, 2.33 and 2.45 Å; nearest metal In at 2.99 Å", "from_the_defect_Å": 2.13, "in_the_perfect_film": "O at 2.08, 2.19, 2.19, 2.20, 2.24 and 2.45 Å; nearest metal In at 3.11 Å", "moved_from_there_Å": 0.3, "s_electrons_gained_in_r²SCAN": 0.19, "initial-state_shift_in_r²SCAN_eV": 0.28, "of_which_the_change_from_the_perfect_film_eV": 0.12, "shift_with_the_hole_eV": {"r²SCAN": -0.54, "LAK": -0.51, "HSE06": -0.62}}], "other_atoms_within_4_Å": {"columns": "the atom (and its neighbours), its distance from the defect in Å, its initial-state shift in r²SCAN, and the change in that from the perfect film, in eV", "rows": ["In 25 (4 O and 1 H, was 6 O) 2.05 0.64 0.19", "In 17 (4 O, was 6 O) 2.23 0.23 0.17", "O 152 (InZn3) 2.25 0.23 -0.19", "O 123 (In3, was In4) 2.38 0.35 0.32", "Zn 70 (5 O, was 4 O) 2.43 0.05 -0.03", "O 107 (In4) 2.61 0.04 -0.03", "O 80 (InZn2) 2.74 -0.35 0.31", "O 91 (In3Zn, was In3) 2.76 -0.70 -0.33", "O 103 (In3Zn, was In4Zn) 2.77 -0.24 -0.28", "O 97 (In2Zn2) 2.91 0.26 0.17", "Zn 49 (4 O) 3.02 -0.03 -0.17", "O 151 (In2GaZn) 3.11 0.16 -0.03", "O 88 (In4) 3.27 -0.03 -0.11", "O 142 (In2Ga) 3.74 -0.11 -0.31", "In 1 (6 O) 3.74 -0.42 -0.10", "Zn 55 (4 O) 3.80 0.02 0.10", "O 159 (InZn2) 3.83 -0.15 -0.10", "O 113 (In2GaZn) 3.85 0.68 0.07", "O 149 (InZn3) 3.89 0.01 -0.10", "Zn 57 (4 O) 3.94 -0.11 -0.09", "In 27 (6 O) 3.95 -0.06 -0.12"]}, "initial-state_shifts_in_r²SCAN_of_the_cell's_89_O": {"mean_change_from_the_perfect_film_of_the_14_within_4_Å_eV": -0.07, "greatest_eV": {"here": 0.94, "at_the_same_sites_in_the_perfect_film": 0.88}, "number_over_+0.8_eV": {"here": 2, "at_the_same_sites_in_the_perfect_film": 2}}, "rough_addition_to_the_shifts_beside_the_defect_if_it_were_alone,_with_no_background_or_free_carriers,_as_a_point_charge_in_the_film's_calculated_static_permittivity_eV": -0.19, "mean_seconds_for_one_hole_on_16_vCPUs,_with_the_last_two_starting_from_r²SCAN's_orbitals": {"the start in PBEsol": 269, "r²SCAN": 443, "LAK": 545, "HSE06": 2907}, "run_times": ["r²SCAN ground state, with core levels and field gradients, in VASP, 2 runs (162 atoms): 549 to 588 s each on 16 vCPUs (AMD EPYC).", "single points with a core hole in r²SCAN, then LAK, then HSE06, in VASP, 3 runs (162 atoms): 3,552 to 5,300 s each on 16 vCPUs (AMD EPYC, Intel Xeon).", "LAK ground state, with core levels and field gradients, in VASP (162 atoms): 676 s on 16 vCPUs (AMD EPYC).", "HSE06 ground state, with core levels and field gradients, in VASP (162 atoms): 3,603 s on 16 vCPUs (Intel Xeon)."]}